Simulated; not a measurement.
{"formula": "C11H13N5O6", "space_group": "P-1", "property": "effective masses", "method": {"name": "r²SCAN+rVV10 without spin–orbit coupling or phonons, as the bare bands' conductivity masses, averaged over each edge's carriers at 300 K", "program": "The DFT code and BoltzTraP2 26.3.1"}, "notes": ["A carrier's mass is the harmonic mean over directions.", "The distance to the next band is the least at one k-point, among the states within 0.1 eV of the edge.", "A density-of-states mass gives the effective density of states at 300 K, and can lie under the conductivity mass where a band isn't parabolic.", "Values are capped at 50 mₑ. A heavier mass is only rough, and the interpolation's noise can make it far too light.", "The remaining notes are on the crystal's structure and ground state.", "In a crystal of molecules, the gap in r²SCAN+rVV10 was typically 35 to 45% narrower than by G₀W₀ in our tests."], "caution": "The crystal's structure or ground state is in some doubt; see the notes after the results.", "values": {"electron_mass_mₑ": 7.7, "electron_masses_by_direction_mₑ": {"at 5° from a": 3.8, "at 5° from the normal to the ac plane": 9.6, "at 3° from the normal to the ab plane": 48}, "electron_density_of_states_mass_mₑ": 4.3, "effective_density_of_conduction_states_at_300_K_per_cm3": 2.2e+20, "conduction_bottom_at": "Γ", "distance_to_the_next_conduction_band_eV": 0.15, "hole_mass_mₑ": "over 50", "hole_masses_by_direction_mₑ": {"at 8° from [110]": 44, "at 5° from [1−10]": "over 50", "at 3° from the normal to the ab plane": "over 50"}, "hole_density_of_states_mass_mₑ": 14, "effective_density_of_valence_states_at_300_K_per_cm3": 1.3e+21, "valence_top_at": "Γ", "distance_to_the_next_valence_band_eV": 0.14}, "structure": {"cell": {"a": 5.507, "b": 6.65, "c": 19.786, "alpha": 85.15, "beta": 97.4, "gamma": 113.87}, "sites": [["C", "2i", 0.0375, 0.3915, 0.182], ["C", "2i", 0.1263, 0.3752, 0.0698], ["C", "2i", 0.0329, 0.9809, 0.6904], ["C", "2i", 0.141, 0.9593, 0.3545], ["C", "2i", 0.124, 0.8282, 0.6703], ["C", "2i", 0.1339, 0.1964, 0.4372], ["C", "2i", 0.1328, 0.7727, 0.9465], ["C", "2i", 0.2278, 0.049, 0.4192], ["C", "2i", 0.223, 0.7584, 0.831], ["C", "2i", 0.3083, 0.8388, 0.8968], ["C", "2i", 0.409, 0.8402, 0.7757], ["H", "2i", 0.1074, 0.6342, 0.5938], ["H", "2i", 0.1226, 0.4647, 0.231], ["H", "2i", 0.1027, 0.0537, 0.7398], ["H", "2i", 0.2122, 0.8404, 0.3404], ["H", "2i", 0.2765, 0.4335, 0.0346], ["H", "2i", 0.1892, 0.2753, 0.4858], ["H", "2i", 0.1901, 0.8357, 0.9974], ["H", "2i", 0.3527, 0.6452, 0.6911], ["H", "2i", 0.4004, 0.5656, 0.1448], ["H", "2i", 0.3638, 0.002, 0.4545], ["H", "2i", 0.4189, 0.202, 0.2102], ["H", "2i", 0.4896, 1.0205, 0.7736], ["H", "2i", 0.4875, 0.0437, 0.0922], ["O", "2i", 0.0862, 0.8746, 0.1314], ["O", "2i", 0.2933, 0.2794, 0.826], ["O", "2i", 0.2761, 0.3005, 0.9341], ["O", "2i", 0.2435, 0.4548, 0.5777], ["O", "2i", 0.4982, 0.5345, 0.3281], ["O", "2i", 0.5071, 0.7289, 0.4119], ["N", "2i", 0.0373, 0.7468, 0.6072], ["N", "2i", 0.2016, 0.4532, 0.1326], ["N", "2i", 0.1582, 0.2344, 0.8769], ["N", "2i", 0.2892, 0.7536, 0.7098], ["N", "2i", 0.4142, 0.3963, 0.6125]], "relaxed_in": "r²SCAN+rVV10", "starting_structure": "a measured one from the Crystallography Open Database"}, "ground_state": {"method": "r²SCAN+rVV10", "program": "dft", "energy_above_hull_meV_per_atom": 411, "magnetic_order": "none"}, "notes_on_the_results": {"notes": ["Holes, whose edge lies at Γ: 43.8 mₑ at 8° from [110], 97 at 5° from [1−10] and 330 at 3° from the normal to the ab plane, with a harmonic mean of 83. Their density-of-states mass, with all bands and valleys, is 13.9 mₑ. At the edge's own wavevector, the next band lies 0.15 eV lower. Among the states within 0.1 eV of the edge, that vertical distance falls to about 0.14 eV.", "The remaining notes are on the crystal's structure and ground state.", "The crystal's relaxation moved far from the starting structure.", "Its volume ends 6% smaller and its cell's b ends 7% shorter than in the measured structure from which it began. The calculation leaves out thermal and zero-point expansion."], "on_the_method": {"known_error": "We have no test on crystals of molecules or on bands as narrow as its electrons' and holes', whose masses depend strongly on the functional, and whose real carriers often hop as small polarons."}}, "run_times": {"this_property": ["r²SCAN+rVV10 single point with band energies, 5 runs (70 atoms, 16 k-points): from 17 s (bands at 43 k-points) to 1.8 min (bands at 320 k-points) on 16 vCPUs, summing to 3.9 min.", "BoltzTraP2, band interpolation and Boltzmann transport (70 atoms, 6 bands, 123 irreducible k-points): 3 s on 4 vCPUs (AMD EPYC).", "Together these used 62 vCPU-minutes."]}}